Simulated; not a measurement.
{"formula": "BN", "space_group": "F-43m", "property": "core-level binding energy in X-ray photoemission", "of": {"line": "B 1s"}, "method": {"name": "HSE06 without the valence electrons' spin–orbit coupling, with a core electron taken out of one atom in a supercell of 128 atoms, and the valence electrons relaxed (ΔSCF)", "program": "dft", "known_error": "In our tests without moments, this calculation in HSE06 missed 25 measured lines of B to Ti by 0.45 eV on average, mostly on the low side."}, "notes": ["The hole leaves the supercell charged. The DFT code adds 0.51 eV for its periodic images, with the electrons' permittivity of 4.5 that it gives in r²SCAN.", "Counted from the valence band's top, an energy tells as much of that top as of the atom's charge, and a spectrum that is counted from the Fermi level would lie higher.", "The energies are the calculation's own, with no measured line to set their scale. In the supercell, the DFT code's search for a lower state of the electrons was off. Satellites, vibrations and surfaces are left out.", "The remaining notes are on the crystal's structure and ground state.", "The measured crystal that matches it was made under high pressure, and may be only metastable at normal pressure.", "A real form can lie above another if it is made at high pressure or temperature. DFT can also misrank two forms, as r²SCAN puts rutile above anatase, and hcp Co above bcc.", "The gap in r²SCAN is typically 20 to 30% too narrow, by our tests."], "structure": {"cell": {"a": 3.61}, "sites": [["B", "4a", 0, 0, 0], ["N", "4c", 0.25, 0.25, 0.25]], "relaxed_in": "r²SCAN", "starting_structure": "a measured one from the Crystallography Open Database"}, "values": {"binding_energy_from_the_valence_band_top_eV": 188.14, "counted_from": "the valence band's top"}, "ground_state": {"method": "r²SCAN", "program": "dft", "energy_above_hull_meV_per_atom": 59, "magnetic_order": "none"}, "notes_on_the_results": {"notes": ["The same calculation in plain r²SCAN gives 189.14 eV. Part of that difference is the core's own, and alike in all of the element's crystals.", "The remaining notes are on the crystal's structure and ground state.", "The crystal lies 59 meV per atom above another structure of this formula, a measured one (COD 9008997) in space group P6_3/mmc, whose strongest bonds, judged by their lengths, form layers."]}, "run_times": {"this_property": ["HSE06 single point (2 atoms, 8×8×8 k-mesh): 5 s on 16 vCPUs (AMD EPYC).", "r²SCAN DFPT permittivity and Born charges with their ground state (2 atoms, 9×9×9 k-mesh, 9×9×9 k-mesh for the density and further k-points of its own for the field's response): 4 s on 4 vCPUs (AMD EPYC).", "pydefect, image-charge correction: 1 s on 4 vCPUs (AMD EPYC).", "HSE06 ΔSCF core-level binding energy from a ground state and a spin-polarised core-hole run (128 atoms, 2×2×2 k-mesh): 9.4 min on 16 vCPUs (AMD EPYC).", "r²SCAN single point (2 atoms, 8×8×8 k-mesh): 3 s on 4 vCPUs (AMD EPYC).", "r²SCAN ΔSCF core-level binding energy from a ground state and a spin-polarised core-hole run (128 atoms, 2×2×2 k-mesh): 29 s on 16 vCPUs (AMD EPYC).", "Together these used 2.7 vCPU-hours."]}}